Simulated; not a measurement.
{"formula": "BaZn5", "space_group": "Cmcm", "property": "surface energy and work function", "of": {"face": "(1 0 0)", "terminations": ["Zn, with Zn at 0.09 Å and Zn at 1.12 Å beneath it as cut", "BaZn, with Zn at 2.10 Å beneath it as cut"]}, "method": {"name": "r²SCAN on a slab", "program": "dft", "known_error": "In our r²SCAN tests, work functions were 0.2 eV too low on average and up to 0.7 (37 faces of 16 crystals), and five elements' mean surface energies within 21% of measurement; compounds' are untested."}, "notes": ["The surface stress is rough: in our test on one face of a metal, it went from 0.8 to 1.9 N/m with the mesh and the thickness.", "The cut breaks 36.6 Ba–Zn (3.41 to 3.87 Å) and 13.7 Zn–Zn (2.63 Å) bonds per nm², for the two new faces together.", "The slab's two sides differ, so its energy and stress are their means, and any pair of numbers is in the order of the terminations.", "The slab is bare and stoichiometric. A learned potential (PET-OMat) chose its cut and starting positions, from which r²SCAN relaxed it, with its middle held. A reconstruction may have been missed, and no other thickness was tried."], "values": {"mean_surface_energy_J_per_m2": 0.88, "work_function_eV": [4.26, 2.64], "mean_tensile_surface_stress_averaged_over_directions_N_per_m": 0.5, "outer_atoms_move_out_from_slab_middle_A": [{"Zn": -0.13}, {"Ba": 0.02, "Zn": 0.01}]}, "structure": {"cell": {"a": 10.789, "b": 8.289, "c": 5.27}, "sites": [["Ba", "4c", 0, 0.1646, 0.25], ["Zn", "4c", 0, 0.58, 0.25], ["Zn", "8e", 0.2978, 0, 0], ["Zn", "8g", 0.1942, 0.7716, 0.25]], "relaxed_in": "r²SCAN", "starting_structure": "a calculated one from the Materials Project", "slab": {"atoms": 24, "thickness_A": 10.8, "surface_cell": {"a": 5.27, "b": 8.29, "gamma": 90.0}}}, "ground_state": {"method": "r²SCAN", "program": "dft", "energy_above_hull_meV_per_atom": 0, "magnetic_order": "none"}, "run_times": {"this_property": ["The learned potential PET-OMat, first guess at the structure, which DFT may not use (12 atoms): 8 s on 4 vCPUs (AMD EPYC).", "The learned potential PET-OMat, screening and relaxations of candidate slabs, 3 runs (at most 112 atoms): from 58 s (1 face) to 5.8 min (14 faces) on 16 vCPUs (AMD EPYC), summing to 8.1 min.", "r²SCAN relaxation in a fixed cell, 5 runs (cell with vacuum): from 25 s (24 atoms, 35 k-points, 4 steps) to 2.3 min (48 atoms, 24 k-points, 5 steps) on 16 vCPUs (AMD EPYC), summing to 5.4 min.", "r²SCAN single point, 9 runs: from 19 s (12 atoms, 832 k-points) to 2.2 min (48 atoms, 48 k-points, cell with vacuum) on 16 vCPUs (AMD EPYC), summing to 7.5 min.", "Together these used 5.6 vCPU-hours.", "These runs were for 5 cuts of its faces together."]}}